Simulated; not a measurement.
{"material": "amorphous Si₀.₇Mg₀.₃O₁.₇ on monolayer MoS₂", "family": "amorphous insulators on monolayer channels", "design": {"channel": "MoS2", "host": "Si", "guest": "Mg", "share": 0.3, "nitrogen": 0}, "what": "one cell of amorphous Si₀.₇Mg₀.₃O₁.₇", "formula": "Mg13O75Si31", "method": "Quenched from the melt with the learned potential PET-MAD, which also gave the vibrations, and relaxed with its cell in r²SCAN (our DFT code). The gap with vibrations is from one snapshot, so its difference from the gap at rest is noisy. A gap is at Γ. It passes over one filled level for every 20 anions, and up to as many empty ones that are spread over fewer than ten atoms. The optical permittivity is from r²SCAN in VASP.", "check_against_measurements": {"summary": "This method failed its check, against 20 barriers for holes by photoemission on MoS₂ and WS₂ of one or more layers. A change of insulator was 1.31 eV off (root mean square), where 0.5 was allowed and predicting no change gives 1.28. The values were 1.0 eV off, and the worst, one each of TiO₂ and ZnO, 2.5 eV. Three changes of channel on silica were 0.95 eV off, against 0.57. Six conduction edges by internal photoemission were from 0.4 eV too low to 1.4 eV too high. These figures are from before hydrogen was tethered to the anions in the melt. The channel's gap, which the barrier for electrons subtracts, is unchecked, as are the density, the permittivity and the bonds.", "properties": {}}, "caveats": ["By our own rule, a cell is partly crystallised if its cations' strongest Bragg peak is over half a perfect crystal's. Glassy ones have 0.15 to 0.4 of it, and some lie between.", "The hybrid's gaps of these glasses can miss those of real films by about 2 eV either way. Silica's is 9.9 eV against a measured 8.9 (Afanas'ev and Stesmans, 2000)."], "quench_ps": 14.1, "partly_crystallised": false, "density_g_cm3": 2.369, "optical_permittivity_zz": 2.257, "gap_ev": {"r2scan": 5.044, "hse06": 6.165, "dielectric_dependent_pbe0": 8.88, "dielectric_dependent_pbe0_with_vibrations": 8.524}, "cations": {"Mg": {"anions_around": 4.462, "median_bond_angstrom": 2.022}, "Si": {"anions_around": 4.0, "median_bond_angstrom": 1.618}}, "largest_force_left_ev_angstrom": 0.057, "structure_from_learned_potential": {"lattice_angstrom": [[11.889, 0.0, 0.0], [0.0, 11.889, 0.0], [0.0, 0.0, 11.889]], "sites_fractional": [["O", 0.9825, 0.6896, 0.7163], ["O", 0.1364, 0.1366, 0.1318], ["O", 0.1652, 0.872, 0.2808], ["O", 0.6964, 0.5055, 0.1721], ["Mg", 0.3345, 0.3643, 0.8106], ["O", 0.3966, 0.2771, 0.9378], ["Si", 0.2159, 0.915, 0.6252], ["O", 0.4018, 0.2256, 0.7095], ["Mg", 0.0697, 0.7384, 0.3592], ["O", 0.2797, 0.0545, 0.8791], ["O", 0.5145, 0.5658, 0.0681], ["O", 0.5062, 0.0088, 0.6436], ["Si", 0.6898, 0.544, 0.8213], ["O", 0.0942, 0.8867, 0.678], ["Si", 0.6321, 0.9771, 0.6851], ["O", 0.1851, 0.7298, 0.8007], ["Si", 0.8774, 0.427, 0.6778], ["Mg", 0.4533, 0.5707, 0.6701], ["Mg", 0.4963, 0.9682, 0.4795], ["Mg", 0.9819, 0.4578, 0.301], ["Si", 0.6918, 0.0902, 0.9166], ["O", 0.6656, 0.6536, 0.3416], ["Si", 0.1941, 0.1679, 0.5263], ["Si", 0.1165, 0.6243, 0.147], ["O", 0.9724, 0.0412, 0.9334], ["Si", 0.4351, 0.9626, 0.1751], ["Si", 0.0774, 0.2553, 0.1074], ["O", 0.9643, 0.0514, 0.2819], ["Mg", 0.7561, 0.5683, 0.4637], ["O", 0.187, 0.2883, 0.8082], ["O", 0.4459, 0.0618, 0.2725], ["Si", 0.5096, 0.2613, 0.0069], ["O", 0.7949, 0.7065, 0.1582], ["O", 0.6554, 0.0067, 0.8154], ["O", 0.5107, 0.3331, 0.5357], ["O", 0.2396, 0.0483, 0.5959], ["Si", 0.6963, 0.7193, 0.6471], ["Mg", 0.4479, 0.5061, 0.2119], ["O", 0.4023, 0.6816, 0.7936], ["O", 0.5573, 0.5188, 0.8018], ["O", 0.0102, 0.6985, 0.1051], ["O", 0.2839, 0.706, 0.355], ["Si", 0.0131, 0.9218, 0.9756], ["Si", 0.9347, 0.6655, 0.5917], ["O", 0.8354, 0.9625, 0.4363], ["O", 0.7855, 0.4583, 0.7721], ["O", 0.0847, 0.5898, 0.2741], ["O", 0.7903, 0.1774, 0.4453], ["O", 0.5814, 0.1611, 0.9486], ["O", 0.6221, 0.6278, 0.5757], ["O", 0.3466, 0.0032, 0.08], ["Si", 0.5611, 0.3724, 0.4167], ["Si", 0.0649, 0.7837, 0.7671], ["O", 0.0046, 0.3995, 0.7167], ["O", 0.031, 0.3172, 0.2186], ["O", 0.5081, 0.4866, 0.3656], ["O", 0.6232, 0.0342, 0.4185], ["O", 0.3625, 0.4297, 0.6612], ["O", 0.1452, 0.9268, 0.0134], ["O", 0.8515, 0.5566, 0.3218], ["Si", 0.5298, 0.1706, 0.2413], ["Si", 0.2426, 0.4483, 0.0454], ["O", 0.022, 0.6921, 0.4988], ["O", 0.823, 0.3241, 0.6077], ["Si", 0.878, 0.9516, 0.3081], ["O", 0.9758, 0.2455, 0.0126], ["Mg", 0.248, 0.2031, 0.9441], ["O", 0.456, 0.8173, 0.4447], ["O", 0.315, 0.8863, 0.7179], ["O", 0.652, 0.1269, 0.1996], ["O", 0.1381, 0.1355, 0.4074], ["O", 0.5611, 0.9372, 0.133], ["O", 0.1297, 0.5271, 0.0559], ["O", 0.7295, 0.0412, 0.614], ["O", 0.9211, 0.3419, 0.4076], ["O", 0.7214, 0.6677, 0.77], ["Si", 0.3938, 0.3093, 0.6042], ["Si", 0.3411, 0.7501, 0.4736], ["Si", 0.8089, 0.3086, 0.4737], ["Si", 0.9317, 0.1675, 0.91], ["O", 0.4697, 0.2259, 0.1331], ["O", 0.3126, 0.4552, 0.1583], ["Mg", 0.5321, 0.6523, 0.4367], ["Si", 0.68, 0.0041, 0.1468], ["O", 0.2291, 0.7051, 0.1445], ["Mg", 0.441, 0.5773, 0.9185], ["O", 0.5953, 0.3675, 0.023], ["Mg", 0.3767, 0.0685, 0.7348], ["O", 0.9857, 0.1988, 0.7905], ["O", 0.3081, 0.482, 0.9302], ["O", 0.5431, 0.2665, 0.3336], ["Mg", 0.1291, 0.0336, 0.259], ["Si", 0.7512, 0.6088, 0.2463], ["O", 0.3862, 0.6426, 0.5384], ["Si", 0.911, 0.7762, 0.1519], ["O", 0.7306, 0.0138, 0.0222], ["O", 0.1804, 0.3224, 0.0388], ["Si", 0.631, 0.4964, 0.0528], ["O", 0.7001, 0.3924, 0.4384], ["O", 0.3044, 0.2488, 0.5145], ["O", 0.0011, 0.8332, 0.8741], ["O", 0.332, 0.8414, 0.9293], ["Si", 0.0764, 0.2814, 0.7326], ["O", 0.7967, 0.1725, 0.8911], ["O", 0.3849, 0.8467, 0.2219], ["O", 0.6424, 0.8421, 0.6605], ["Si", 0.2733, 0.9571, 0.9734], ["O", 0.2423, 0.8342, 0.5202], ["Si", 0.7399, 0.053, 0.4782], ["Mg", 0.9943, 0.2065, 0.3435], ["O", 0.7113, 0.5465, 0.956], ["O", 0.1034, 0.2291, 0.6077], ["O", 0.7683, 0.9425, 0.2272], ["Si", 0.2656, 0.7881, 0.2458], ["O", 0.9362, 0.8247, 0.2829], ["O", 0.8841, 0.5333, 0.5866], ["O", 0.8124, 0.7281, 0.5717], ["O", 0.9249, 0.8857, 0.073], ["Si", 0.3125, 0.7787, 0.8093]]}, "structure_after_r2scan": {"lattice_angstrom": [[11.802, -0.12, -0.021], [-0.12, 11.732, -0.099], [-0.021, -0.099, 12.082]], "sites_fractional": [["O", 0.9748, 0.6908, 0.711], ["O", 0.1401, 0.1375, 0.1346], ["O", 0.1627, 0.8778, 0.288], ["O", 0.7005, 0.5022, 0.1617], ["Mg", 0.3377, 0.3631, 0.8154], ["O", 0.4013, 0.2767, 0.9451], ["Si", 0.2127, 0.912, 0.6266], ["O", 0.4061, 0.2266, 0.7142], ["Mg", 0.0679, 0.7388, 0.3587], ["O", 0.2808, 0.0536, 0.8804], ["O", 0.5188, 0.5536, 0.0593], ["O", 0.5084, 0.0094, 0.6524], ["Si", 0.6939, 0.5486, 0.816], ["O", 0.0905, 0.8889, 0.6821], ["Si", 0.6365, 0.98, 0.6879], ["O", 0.1801, 0.7268, 0.7947], ["Si", 0.8798, 0.4262, 0.6762], ["Mg", 0.4529, 0.5713, 0.6655], ["Mg", 0.4997, 0.9521, 0.4975], ["Mg", 0.9795, 0.46, 0.2997], ["Si", 0.691, 0.0858, 0.9244], ["O", 0.6596, 0.6484, 0.3362], ["Si", 0.1929, 0.1665, 0.532], ["Si", 0.1137, 0.628, 0.1443], ["O", 0.9719, 0.0411, 0.9312], ["Si", 0.4348, 0.9655, 0.1731], ["Si", 0.081, 0.2566, 0.1114], ["O", 0.9653, 0.0557, 0.285], ["Mg", 0.7537, 0.57, 0.4574], ["O", 0.187, 0.286, 0.813], ["O", 0.4428, 0.0803, 0.2515], ["Si", 0.5205, 0.2682, 0.0053], ["O", 0.7889, 0.7097, 0.1586], ["O", 0.6601, 0.0064, 0.8173], ["O", 0.5108, 0.3403, 0.5422], ["O", 0.2379, 0.0451, 0.5943], ["Si", 0.6937, 0.7187, 0.6388], ["Mg", 0.4617, 0.4696, 0.1991], ["O", 0.4009, 0.6809, 0.7873], ["O", 0.5599, 0.5218, 0.7985], ["O", 0.0037, 0.6968, 0.1039], ["O", 0.2728, 0.706, 0.3545], ["Si", 0.0105, 0.921, 0.9747], ["Si", 0.9327, 0.6639, 0.5865], ["O", 0.8367, 0.9625, 0.4375], ["O", 0.7879, 0.4596, 0.769], ["O", 0.0817, 0.5918, 0.2685], ["O", 0.782, 0.1767, 0.443], ["O", 0.5774, 0.1502, 0.9633], ["O", 0.6133, 0.6271, 0.5701], ["O", 0.3497, 0.9974, 0.0746], ["Si", 0.5621, 0.3692, 0.4229], ["Si", 0.0596, 0.7834, 0.7666], ["O", 0.0079, 0.4018, 0.7164], ["O", 0.0351, 0.3194, 0.2215], ["O", 0.508, 0.4749, 0.3604], ["O", 0.6195, 0.0194, 0.4236], ["O", 0.36, 0.4299, 0.6691], ["O", 0.1439, 0.9258, 0.01], ["O", 0.8487, 0.5585, 0.318], ["Si", 0.537, 0.1829, 0.237], ["Si", 0.2434, 0.4548, 0.0451], ["O", 0.0211, 0.6915, 0.4961], ["O", 0.8271, 0.3181, 0.6075], ["Si", 0.8784, 0.9538, 0.3104], ["O", 0.9778, 0.2454, 0.0187], ["Mg", 0.2481, 0.2027, 0.9478], ["O", 0.4498, 0.8071, 0.4488], ["O", 0.3135, 0.8863, 0.7175], ["O", 0.6546, 0.1302, 0.1941], ["O", 0.1382, 0.1391, 0.4122], ["O", 0.5611, 0.9315, 0.1387], ["O", 0.1296, 0.5322, 0.051], ["O", 0.7318, 0.0455, 0.6146], ["O", 0.9202, 0.344, 0.4082], ["O", 0.7242, 0.6709, 0.7591], ["Si", 0.3948, 0.3106, 0.6113], ["Si", 0.332, 0.7398, 0.4742], ["Si", 0.8089, 0.3079, 0.4753], ["Si", 0.9309, 0.1693, 0.9152], ["O", 0.4963, 0.2726, 0.1422], ["O", 0.3113, 0.4685, 0.1574], ["Mg", 0.5233, 0.6431, 0.4287], ["Si", 0.6805, 0.0021, 0.148], ["O", 0.224, 0.7161, 0.145], ["Mg", 0.4448, 0.5806, 0.9141], ["O", 0.6172, 0.3678, 0.9938], ["Mg", 0.3787, 0.0678, 0.7408], ["O", 0.9793, 0.2046, 0.7967], ["O", 0.3103, 0.4834, 0.9313], ["O", 0.5511, 0.2545, 0.3487], ["Mg", 0.1312, 0.039, 0.264], ["Si", 0.748, 0.608, 0.2426], ["O", 0.3751, 0.6284, 0.5322], ["Si", 0.9084, 0.7781, 0.1517], ["O", 0.7293, 0.0051, 0.0241], ["O", 0.1831, 0.3245, 0.0418], ["Si", 0.6413, 0.4984, 0.0397], ["O", 0.7014, 0.3946, 0.4449], ["O", 0.3049, 0.2486, 0.523], ["O", 0.9963, 0.8294, 0.8744], ["O", 0.3298, 0.8371, 0.9246], ["Si", 0.0755, 0.2815, 0.7372], ["O", 0.7941, 0.1745, 0.9038], ["O", 0.3818, 0.857, 0.2337], ["O", 0.6441, 0.8444, 0.6538], ["Si", 0.2729, 0.9537, 0.9704], ["O", 0.2363, 0.8246, 0.5264], ["Si", 0.7375, 0.0495, 0.4795], ["Mg", 0.9988, 0.2116, 0.3459], ["O", 0.7185, 0.5617, 0.9485], ["O", 0.1018, 0.2238, 0.6153], ["O", 0.7685, 0.9459, 0.2297], ["Si", 0.2619, 0.7934, 0.251], ["O", 0.9352, 0.8264, 0.2814], ["O", 0.8839, 0.5293, 0.5832], ["O", 0.8087, 0.7227, 0.5611], ["O", 0.9247, 0.8875, 0.0735], ["Si", 0.3094, 0.7762, 0.8046]]}, "run_times": ["r²SCAN and HSE06 on the channel in our DFT code, 2 runs (3 to 12 atoms): 8 to 30 s each on 16 vCPUs (AMD EPYC, Intel Xeon).", "melt, quench and vibrations of the glass with PET-MAD, 6 runs (119 atoms): 2,478 to 2,575 s each on 4 vCPUs (AMD EPYC).", "r²SCAN relaxation of the glass in our DFT code, 6 runs (119 atoms): 84 to 289 s each on 16 vCPUs (AMD EPYC).", "levels of the glass in our DFT code, once with HSE06 and twice with dielectric-dependent PBE0, 6 runs (119 atoms): 257 to 471 s each on 16 vCPUs (AMD EPYC, Intel Xeon).", "melt and quench of the film with PET-MAD, 16 runs (147 atoms): 1,114 to 2,959 s each on 4 vCPUs (AMD EPYC, Intel Xeon).", "relaxation of the sheet on the film with PET-MAD and D3, 16 runs (183 atoms): 528 to 905 s each on 4 vCPUs (AMD EPYC).", "r²SCAN+rVV10 relaxation of the stack in our DFT code, 16 runs (183 atoms): 61 to 139 s each on 16 vCPUs (AMD EPYC)."]}